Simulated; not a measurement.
{"molecule": "ZnH(OH)", "what": "The cross section and rate for the ionisation of hydrido(hydroxo)zinc by electrons, with its polarisability, in the gas", "formula": "H2OZn", "ligands": {"OH": "hydroxo"}, "about": "Each species is calculated as one molecule in vacuum, in its lowest form found. Molecules are chosen to fill series, and some have never been made.", "series": ["The ions of MH(OH), in the gas", "The ions of Zn(OH)X, in the gas", "The ions of ZnHX, in the gas", "The ions of ZnH₂₋ₙ(OH)ₙ, in the gas"], "method": {"structure": "The lowest form found of the neutral, a singlet, from starts that the learned potential OrbMol-v2 proposed. It was relaxed in ωB97X-D3(BJ), in PySCF.", "cross_section": "The binary-encounter-Bethe (BEB) model of Kim and Rudd (Phys. Rev. A 50, 3954), a formula with no fitted constant, on the binding and kinetic energies of Hartree–Fock orbitals from PySCF 2.15.1. Those are in def2-TZVP. The level with the largest share (100%) of the orbital that ωB97X-D3(BJ)'s ion lacks is moved to ωB97M-V's vertical ionisation energy, as is any that lies above that, and the others keep Hartree–Fock's energies, which are often too deep. The rates depend strongly on those levels, so they're rougher than the peak. It's the total over all the ions that a collision gives, but leaves out excitation followed by autoionisation. Orbitals of like energies are listed together. Atoms beyond Ne have that basis uncontracted, and SBKJC core potentials, after Huo and Kim (Chem. Phys. Lett. 319, 576). Ionisation from those cores is left out.", "on_G₀W₀'s_levels": "The same sum, on ωB97X-D3(BJ)'s orbitals in that basis, with their binding energies from PySCF's G₀W₀ (density-fitted, by analytic continuation), and with no level moved. Each estimates a band of the photoelectron spectrum, without spin–orbit coupling, though beyond about 20 eV a real band often breaks up into satellites. Levels that DFT puts deeper than 40 eV only keep DFT's energies, and are marked so. A level's make-up is Löwdin's, in the free atoms' orbitals.", "dipole_and_polarisability": "ωB97M-V without its VV10 term, in PySCF, with all electrons in x2c-TZVPPall and diffuse functions. The polarisability is the electronic part alone, from the dipole in small static fields."}, "checks_against_measurements": ["On 13 measured peak cross sections of main-group molecules (etchants, CO2 and halides of Si, Ga, Ge and Sn), BEB on Hartree–Fock's levels is off by a mean of 1.54 Å² (20.6%), and it misses the limits that were set beforehand (20% in values, 50% in their differences, and 85% of those with the right sign). Its mean signed error is -9.8%, and its largest is 3.71 Å². Its differences between related molecules are 38% off, and 10 of the 11 that are clearly not zero have the right sign. On those 13, BEB on G₀W₀'s levels is off by 22.7%, and misses the limits too. On 7 more (alcohols, oxides of nitrogen and C2H2), which are too few to judge, the two are off by 12.5% and 20.6%, or 16.1% and 19.5% with a rough value for SiMe4.", "The rates, and the cross sections away from the peak, aren't checked.", "On 240 measured photoelectron bands up to 20 eV, of 50 small closed-shell molecules with no metal (matched in order), G₀W₀ is off by a mean of 0.24 eV (1.6%) and at most 1.0 eV, which passes the limit of 3% that was set beforehand. On 58 measured first bands of closed shells, many with heavy atoms, G₀W₀ is off by a mean of 0.15 eV (1.3%) and at most 0.5 eV, which passes the limit of 3% that was set beforehand. Radicals' aren't checked.", "On 16 measured polarisabilities (of hydrides, halides, three metallocenes and OsO4), ωB97M-V is off by a mean of 0.31 Å³ (3.6%), which passes the limit of 6% that was set beforehand, as do its trends. It had no case like this one, so this counts as unchecked."], "vertical_ionisation_energy_eV": {"ωB97M-V": 10.97, "PBE0-D3(BJ)": 10.88, "r²SCAN-D4": 10.84, "B2GP-PLYP-D3(BJ)": 11.0, "CCSD(T)": 11.04}, "Hartree–Fock_orbitals_[binding_eV,kinetic_eV,electrons]": [[12.0, 27.2, 2], [12.4, 63.2, 2, "moved to the ionisation energy"], [13.1, 58.3, 2], [16.5, 74.4, 2], [21.9, 292.7, 10], [34.4, 73.9, 2], [106.5, 151.2, 6], [158.7, 79.2, 2], [558.1, 794.5, 2]], "BEB_cross_section_Å²": {"12 eV": 0.0694, "15 eV": 0.651, "20 eV": 1.66, "30 eV": 3.15, "50 eV": 4.55, "70 eV": 5.02, "100 eV": 5.11, "200 eV": 4.51, "500 eV": 3.02, "1000 eV": 1.97}, "its_peak": {"eV": 92, "Å²": 5.12}, "BEB_rate_coefficient_for_Maxwellian_electrons_m³_per_s": {"kT = 2 eV": {"value": 8.5e-17, "with_the_methods'_highest_and_lowest_ionisation_energies": [8.4e-17, 8.9e-17]}, "kT = 3 eV": {"value": 8.1e-16, "with_the_methods'_highest_and_lowest_ionisation_energies": [8e-16, 8.3e-16]}, "kT = 5 eV": {"value": 5.8e-15, "with_the_methods'_highest_and_lowest_ionisation_energies": [5.7e-15, 5.9e-15]}, "kT = 10 eV": {"value": 3.2e-14, "with_the_methods'_highest_and_lowest_ionisation_energies": [3.2e-14, 3.2e-14]}}, "on_G₀W₀'s_levels": {"G₀W₀_levels_[binding_eV,kinetic_eV,electrons,make-up]": [[11.1, 68.2, 2, "96% O 2p"], [11.5, 51.0, 2, "69% O 2p, 26% H 1s"], [12.4, 46.9, 2, "39% H 1s, 31% Zn 4s"], [15.2, 122.1, 2, "53% O 2p, 24% Zn 3d"], [17.7, 299.0, 8, "98% Zn 3d"], [18.2, 214.0, 2, "69% Zn 3d, 21% O 2p"], [29.8, 74.4, 2, "76% O 2s"], [90.8, 150.5, 6, "100% Zn 3p", "DFT's"], [138.1, 78.8, 2, "99% Zn 3s", "DFT's"], [522.0, 793.9, 2, "100% O 1s", "DFT's"]], "BEB_cross_section_Å²": {"12 eV": 0.0934, "15 eV": 0.671, "20 eV": 1.71, "30 eV": 3.29, "50 eV": 4.81, "70 eV": 5.34, "100 eV": 5.51, "200 eV": 4.98, "500 eV": 3.4, "1000 eV": 2.23}, "its_peak": {"eV": 100, "Å²": 5.51}, "BEB_rate_coefficient_for_Maxwellian_electrons_m³_per_s": {"kT = 2 eV": 9e-17, "kT = 3 eV": 8.5e-16, "kT = 5 eV": 6e-15, "kT = 10 eV": 3.3e-14}, "agreement": "Its first level, at 11.07 eV, is 1% above ωB97M-V's vertical ionisation energy. Its peak is 8% above that on Hartree–Fock's levels, and its rate at kT = 3 eV is 4% above theirs."}, "in_ωB97M-V": {"dipole_moment_D": 1.49, "mean_polarisability_Å³": 4.51}, "atoms_in_ωB97X-D3(BJ)_Å": "Zn 0.000 0.000 0.000; H -0.467 0.552 -1.330; O 0.552 -0.752 1.513; H 0.674 -0.200 2.286", "run_times": ["ωB97X-D3(BJ) relaxations of a neutral species, with its vibrations, and its single points in four functionals and with spin–orbit coupling, and its ions at that structure, its Hartree–Fock orbitals and its dipole in small fields, in PySCF (4 atoms): 83 s on 4 vCPUs (AMD EPYC).", "ωB97X-D3(BJ) single points of a neutral and its cation, with the neutral's Hartree–Fock orbitals and G0W0 levels, in PySCF (4 atoms): 21 s on 4 vCPUs (AMD EPYC)."]}